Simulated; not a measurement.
{"formula": "CaCoZnGa2", "space_group": "P4/mmm", "property": "electric field gradients and quadrupole couplings", "method": {"name": "r²SCAN", "program": "dft", "known_error": "In our tests on 74 crystals, none a known magnet or with a U, 83 quadrupole couplings lay typically 10% from the measured ones, but small ones can be far off, and in four salts with nearly degenerate d orbitals Fe's Mössbauer splittings were mostly 1.6 to 3 times too large."}, "notes": ["The gradients are for atoms at rest. Vzz is the tensor's principal value of largest size. A coupling is the size of eQVzz/h, for the isotope's tabulated quadrupole moment Q (Stone, IAEA, INDC(NDS)-0833, 2021).", "The gradients are those of the magnetic state, whose order, uneven filling of the orbitals or slight distortion can give a site a gradient or an asymmetry that the structure's symmetry forbids. Where it makes a site's atoms differ, the largest is given. An NQR line leaves out the hyperfine field of that order, which would split it.", "The remaining notes are on the crystal's structure and ground state.", "r²SCAN puts the magnetic metals Cr, Fe and Co too low in energy beside many of their compounds, so one that has been made can seem unstable, most of all where that element is among its competing phases.", "r²SCAN can give a metal moments that are too large, or that the real one lacks, and can choose the wrong order."], "caution": "Some of these results are doubtful; see the notes after them.", "structure": {"cell": {"a": 4.515, "c": 4.615}, "sites": [["Ca", "1a", 0, 0, 0], ["Co", "1d", 0.5, 0.5, 0.5], ["Zn", "1c", 0.5, 0.5, 0], ["Ga", "2e", 0, 0.5, 0.5]], "relaxed_in": "r²SCAN", "starting_structure": "a calculated one from the Alexandria database"}, "values": {"sites": {"Ca": {"Vzz_1e21_V_per_m2": 0.2, "asymmetry": 0.0, "isotope": "43Ca", "quadrupole_coupling_size_MHz": 0.194, "highest_NQR_line_MHz": 0.042}, "Co": {"Vzz_1e21_V_per_m2": -1.65, "asymmetry": 0.0, "isotope": "59Co", "quadrupole_coupling_size_MHz": 16.7, "highest_NQR_line_MHz": 3.58}, "Zn": {"Vzz_1e21_V_per_m2": -10.9, "asymmetry": 0.0, "isotope": "67Zn", "quadrupole_coupling_size_MHz": 32.2, "highest_NQR_line_MHz": 9.65}, "Ga": {"Vzz_1e21_V_per_m2": -16.3, "asymmetry": 0.15, "Vzz_axis": "at right angles to c (towards a neighbouring Co)", "isotope": "69Ga", "quadrupole_coupling_size_MHz": 67.5, "highest_NQR_line_MHz": 33.9}}}, "ground_state": {"method": "r²SCAN", "program": "dft", "energy_above_hull_meV_per_atom": 127, "magnetic_order": "ferromagnetic"}, "notes_on_the_results": {"notes": ["By Löwdin's projections, Ga's p orbital along the axis of Vzz holds 0.93 electrons, and the two across it 0.77 each on average. These counts move charge from anions to cations, so they compare only between sites with like neighbours, and to about 0.03 electron. In our tests an imbalance of under 0.2 electron followed the gradient poorly.", "At Ca, Co and Zn, a coarser mesh of k-points may change the gradient by up to a quarter, or by 0.04 × 10²¹ V/m² where it is small."]}, "run_times": {"this_property": ["r²SCAN single point with electric field gradients (5 atoms, 4,056 k-points, spin-polarised): 39 s on 16 vCPUs (AMD EPYC).", "r²SCAN single point with electric field gradients (5 atoms, 2,016 k-points, spin-polarised): 2.1 min on 4 vCPUs (Intel Xeon).", "r²SCAN single point (5 atoms, 1,024 k-points, spin-polarised): 83 s on 4 vCPUs (Intel Xeon).", "Together these used 24 vCPU-minutes."]}}